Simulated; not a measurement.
{"formula": "AgH2As3O9", "space_group": "P-1", "property": "elastic stiffness", "method": {"name": "r²SCAN, from the stresses under strains of about 1% with the atoms relaxed, at 0 K", "program": "dft", "known_error": "In our tests of r²SCAN on semiconductors and insulators without moments, the bulk modulus was typically 6% from the measured one (167 crystals), and the shear modulus 4%, mostly too high (57)."}, "notes": ["The constants are the independent ones, in Voigt's notation, with x along a and y in the plane of a and b.", "The first three moduli are a polycrystal's, as Hill's means of Reuss's and Voigt's bounds, and they give the sound speeds and the Debye temperature. The hydrostatic bulk modulus is a single crystal's, in the limit of zero pressure. The minimum conductivity is Cahill's estimate of what vibrations alone would carry in the same solid fully disordered, at high temperature, and isn't the crystal's.", "An elastically stable crystal can still have unstable vibrations.", "The remaining notes are on the crystal's structure and ground state.", "r²SCAN puts Cu's and Ag's filled d levels too high, so such a compound's gap is typically 0.8 to 1.5 eV too narrow, and can close."], "caution": "Some of these results are doubtful; see the notes after them.", "values": {"bulk_modulus_GPa": 43.2, "shear_modulus_GPa": 21.2, "young_modulus_GPa": 54.7, "poisson_ratio": 0.29, "elastically_stable": true, "elastic_constants_GPa": {"C11": 122, "C12": 23.3, "C13": 30.0, "C22": 80.8, "C23": 19.6, "C33": 63.3, "C44": 9.8, "C55": 27.7, "C66": 26.2, "C14": -1.3, "C15": -12.3, "C16": 11.5, "C24": -1.2, "C25": -12.8, "C26": 0.2, "C34": -6.4, "C35": 7.0, "C36": 0.3, "C45": 2.5, "C46": -3.6, "C56": -5.3}, "density_g_per_cm3": 4.46, "hydrostatic_bulk_modulus_GPa": 40.6, "bulk_modulus_bounds_GPa": [40.6, 45.7], "shear_modulus_bounds_GPa": [16.8, 25.6], "universal_anisotropy_index": 2.7, "bulk_over_shear_modulus": 2.04, "young_moduli_along_x_y_z_GPa": [92.7, 65.2, 42.4], "linear_compressibilities_along_x_y_z_per_TPa": [3.93, 8.8, 11.9], "longitudinal_sound_speed_km_per_s": 4.0, "transverse_sound_speed_km_per_s": 2.18, "mean_sound_speed_km_per_s": 2.43, "debye_temperature_K": 317, "minimum_lattice_thermal_conductivity_W_per_m_K": 0.89}, "structure": {"cell": {"a": 7.197, "b": 7.673, "c": 7.914, "alpha": 110.82, "beta": 106.55, "gamma": 105.59}, "sites": [["Ag", "2i", 0.2012, 0.175, 0.4598], ["H", "2i", 0.1463, 0.8179, 0.8944], ["H", "2i", 0.3669, 0.6303, 0.5719], ["As", "2i", 0.1278, 0.6501, 0.3319], ["As", "2i", 0.3166, 0.1685, 0.0484], ["As", "2i", 0.3441, 0.564, 0.0234], ["O", "2i", 0.099, 0.8541, 0.4566], ["O", "2i", 0.1054, 0.5561, 0.8534], ["O", "2i", 0.1159, 0.9308, 0.8815], ["O", "2i", 0.1853, 0.316, 0.0016], ["O", "2i", 0.2174, 0.5319, 0.4637], ["O", "2i", 0.3073, 0.715, 0.2356], ["O", "2i", 0.405, 0.2095, 0.281], ["O", "2i", 0.4122, 0.4332, 0.8207], ["O", "2i", 0.4888, 0.8131, 0.0394]], "relaxed_in": "r²SCAN", "starting_structure": "a measured one from the Crystallography Open Database"}, "ground_state": {"method": "r²SCAN", "program": "dft", "energy_above_hull_meV_per_atom": 0, "magnetic_order": "none"}, "notes_on_the_results": {"notes": ["The crystal is so anisotropic that its polycrystal's shear modulus, and what follows from that, is only a rough guide."]}, "run_times": {"this_property": ["r²SCAN relaxation in a fixed cell for the elastic constants, 13 runs (30 atoms, 4×4×4 k-mesh): from 25 s (2 steps) to 2.8 min (10 steps) on 16 vCPUs (Intel Xeon), summing to 17 min."]}}